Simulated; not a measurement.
{"formula": "Zr6Co23", "space_group": "Fm-3m", "property": "magnetic ground state among collinear orders", "method": {"name": "r²SCAN", "program": "dft", "known_error": "On metals of V to Ni other than oxides and halides in our tests, it told rightly whether a magnet has a net moment or is an antiferromagnet in 82 of 96, made strong magnets' net moments 14% too large on average, and gave moments to 13 of 22 that have no magnetic order. Its competing phases and elements may have used one too. Put on one zero, their energies agreed within 0.13 meV per atom in nine of ten, but about one magnetic run in fifty ended in another state."}, "notes": ["The moments are spins alone, and a site's is that within a sphere whose radius is about 0.4 of its atom's shortest bond.", "A label such as Co1 counts that element's sites, in the structure's order.", "Moments that are too large can reverse the polarisation's sign, as they do in iron.", "In our tests r²SCAN made most magnetic metals' net moments too large, a few by over half. A weak moment can be several times too large, and even a large one may not be real."], "caution": "Some of these results are doubtful; see the notes after them.", "values": {"magnetic_order": "ferromagnetic", "kind_of_order_is_decided_in_this_method": true, "net_moment_μB_per_formula_unit": 33.25, "magnetisation_T": 1.02, "site_moments_μB": {"Zr": -0.32, "Co1": 2.15, "Co2": 1.91, "Co3": 1.71, "Co4": 1.54}, "spin_polarisation_at_fermi_level_percent": -23, "list_of_orders": [{"order": "parallel spins", "energy_meV_per_magnetic_atom": 0}, {"order": "spins opposed in none of the Co2–Co4 pairs at 2.35 Å, all of the Co1–Co3 pairs at 2.43 Å and none of the Co3–Co4 pairs at 2.49 Å", "energy_meV_per_magnetic_atom": 54}, {"order": "spins opposed in 1/4 of the Co2–Co4 pairs at 2.35 Å, 3/4 of the Co1–Co3 pairs at 2.43 Å and none of the Co3–Co4 pairs at 2.49 Å", "energy_meV_per_magnetic_atom": 128}]}, "structure": {"cell": {"a": 11.482}, "sites": [["Zr", "24e", 0.2884, 0, 0], ["Co", "4a", 0, 0, 0], ["Co", "24d", 0, 0.25, 0.25], ["Co", "32f", 0.1221, 0.1221, 0.1221], ["Co", "32f", 0.3259, 0.3259, 0.3259]], "relaxed_in": "r²SCAN", "starting_structure": "a measured one from the Crystallography Open Database"}, "ground_state": {"method": "r²SCAN", "program": "dft", "energy_above_hull_meV_per_atom": 0}, "notes_on_the_results": {"notes": ["By their coarse meshes of k-points, the list's energies can be several meV off.", "The polarisation is averaged over about 0.1 eV, and is negative since it favours the minority spin.", "The opposed moments on Zr are too small to count in the order's name, and over 0.5 μB they would make it ferrimagnetic.", "This is the lowest state found from 13 collinear starts. The list's distances and energies, per Co, are from rougher runs with fewer k-points, on the structure relaxed from parallel spins. With the two compared states relaxed and with the full k-points, the best other state lies 54 meV per Co higher. The list leaves out further states, from +131 up."]}}